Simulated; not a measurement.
{"formula": "Ba3Pt2", "space_group": "R-3c", "property": "plasma frequency and Fermi velocity", "method": {"name": "r²SCAN", "program": "The DFT code and BoltzTraP2 26.3.1", "known_error": "In our tests on 28 metals, its plasma frequencies missed the measured ones by 13% in the median and were mostly too high, most of all in the magnets Fe and FeSn, at 1.7 and 2.6 times the measured."}, "notes": ["BoltzTraP2 interpolated the bands from 489 irreducible k-points. The sums over the Fermi surface are at 300 K, without spin–orbit coupling. The plasma frequency is Drude's, unscreened. All electrons are taken to have one mean free path λ, which isn't calculated. Correlations that make electrons heavier are left out.", "These are the figures of the magnetic order that is given, and can change much with that order."], "caution": "The crystal's structure or ground state is in some doubt; see the notes after the results.", "structure": {"cell": {"a": 7.798, "c": 22.181}, "sites": [["Ba", "18e", 0.3163, 0, 0.25], ["Pt", "12c", 0, 0, 0.1597]], "relaxed_in": "r²SCAN", "starting_structure": "a calculated one from the Alexandria database"}, "values": {"plasma_frequency_eV": 2.18, "rms_fermi_velocity_1e5_m_per_s": 3.81, "resistivity_times_mean_free_path_1e-16_ohm_m2": 41.1, "lowest_plasma_frequency_eV": 1.94, "highest_plasma_frequency_eV": 2.58, "resistivity_times_mean_free_path_along_best_axis_1e-16_ohm_m2": 29.6, "resistivity_times_mean_free_path_along_worst_axis_1e-16_ohm_m2": 50.9, "spin_polarisation_of_current_percent": -25}, "ground_state": {"method": "r²SCAN", "program": "dft", "energy_above_hull_meV_per_atom": 42, "magnetic_order": "ferromagnetic", "kind_of_order_is_decided_in_this_method": false}, "notes_on_the_results": {"notes": ["The plasma frequency is 1.94 eV in the ab plane and 2.58 along c, with a root mean square of 2.18.", "The resistivity times λ is 50.9 × 10⁻¹⁶ Ω m² in the ab plane and 29.6 along c, with a harmonic mean of 41.1.", "The mean plasma frequency is 1.33 eV for the majority spin and 1.72 eV for the minority spin, which add in squares. In these sums the two spins have 0.15 and 0.33 states per eV and atom, with root-mean-square velocities of 4.13 and 3.65 × 10⁵ m/s. With one relaxation time, the current's spin polarisation is 25%, in favour of the minority spin.", "The remaining notes are on the crystal's structure and ground state.", "Another structure of this formula, one built by analogy with a form of Sr₃Pt₂, in space group R-3, lies 22 meV per atom below the crystal.", "The magnetic order is undecided, since no order with opposed spins was tried. DFT often gives a metal weak moments that the real one lacks, so this one's may not be real."]}, "run_times": {"this_property": ["r²SCAN single point with band energies, 7 runs (10 atoms, 245 k-points, spin-polarised): from 10 s (bands at 32 k-points) to 2.6 min (bands at 489 k-points) on 16 vCPUs, summing to 8.1 min.", "BoltzTraP2, band interpolation and Boltzmann transport, 4 runs (10 atoms, 8 bands): from 3 s (32 irreducible k-points) to 4 s (489 irreducible k-points) on 4 vCPUs (AMD EPYC), summing to 13 s.", "Together these used 2.2 vCPU-hours."]}}